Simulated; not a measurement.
{"formula": "LaMn7O12", "space_group": "C2/m", "property": "lattice thermal conductivity", "of": {"temperature_K": 300}, "method": {"name": "harmonic phonons by finite displacements in r²SCAN+U", "program": "Our DFT code for the forces and phonopy 4.13 for the interpolation, with our own scripts for the force constants and sums", "known_error": "In our tests of r²SCAN, 11 of 136 crystals with a measured structure had an imaginary mode, and in 7 crystals whose lowest mode was at 20i to 73i cm⁻¹, VASP's lay within 9 cm⁻¹ of it."}, "notes": ["The electrons are smeared by 0.15 eV, which weakens any anomaly that comes from the Fermi surface.", "r²SCAN can invent an imaginary mode in a magnetic metal: in our test it gave a stable ferromagnet (hcp Co) a large one, in two programs.", "The k-points can move a metal's low modes far: in our tests a denser mesh raised one by half in one metal, and made a large imaginary one real in another.", "Wavevectors q are in the reciprocal axes of the conventional cell.", "The remaining notes are on the crystal's structure and ground state.", "r²SCAN+U can choose the wrong magnetic order, or give one to a crystal that really has none."], "caution": "Some of these results are doubtful; see the notes after them.", "structure": {"cell": {"a": 10.565, "b": 7.473, "c": 7.477, "beta": 134.61}, "sites": [["La", "2a", 0, 0, 0], ["Mn", "2b", 0, 0.5, 0], ["Mn", "2c", 0, 0, 0.5], ["Mn", "2d", 0, 0.5, 0.5], ["Mn", "4e", 0.25, 0.25, 0], ["Mn", "4f", 0.25, 0.25, 0.5], ["O", "4i", 0.1726, 0, 0.8651], ["O", "4i", 0.1776, 0, 0.4879], ["O", "8j", 0.0081, 0.3096, 0.8327], ["O", "8j", 0.1905, 0.3242, 0.6874]], "relaxed_in": "r²SCAN+U (U = 1.7 eV on Mn)", "starting_structure": "a calculated one from the Materials Project"}, "values": {"conductivity_W_per_m_K": null}, "ground_state": {"method": "r²SCAN+U", "program": "our DFT code", "energy_above_hull_meV_per_atom": 7, "magnetic_order": "ferromagnetic", "kind_of_order_is_decided_in_this_method": false}, "notes_on_the_results": {"notes": ["No conductivity was calculated, since the Boltzmann equation needs every phonon to be real.", "The imaginary modes weren't calculated again with more k-points, although too few can make one where the bands are steep.", "There are imaginary modes at 2 of the 6 wavevectors that were calculated. The lowest calculated mode is 102i cm⁻¹ at the zone-boundary point q = (1, 0, 0). It has 57% of its kinetic energy on Mn and 43% on O, and moves the atoms mostly along c. Mn moves furthest. So the crystal, as calculated, would distort at 0 K, unless zero-point motion prevents it. Heat can make such a structure stable, which harmonic phonons can't show.", "The remaining notes are on the crystal's structure and ground state.", "The crystal comes out as a metal with its U, which suits insulators: a U favours moments, and an order of charges or orbitals that would open a gap can be missed."]}, "run_times": {"this_property": ["Our DFT code, r²SCAN+U single point, 161 runs (spin-polarised): from 29 s (20 atoms, 6×6×6 k-mesh) to 5.2 min (40 atoms, 108 k-points) on 16 vCPUs, summing to 5.8 h.", "phonopy, phonon spectrum and thermal properties from given force constants (20 atoms): 3 s on 4 vCPUs (AMD EPYC).", "phonopy, phonon density of states from given force constants (20 atoms): 2 s on 4 vCPUs (AMD EPYC).", "Together these used 93 vCPU-hours."]}}